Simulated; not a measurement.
{"formula": "Ba2Cu2IrO6", "space_group": "R-3m", "property": "surface energy and work function", "of": {"face": "(0 1 -1 2)", "termination": "BaO, with Cu at 1.21 Å beneath it as cut"}, "method": {"name": "r²SCAN on a slab", "program": "dft", "known_error": "In our r²SCAN tests on four faces of Fe and Ni, work functions were 0.25 to 1.0 eV too low, and Fe's mean surface energy matched measurement; other magnets' are untested."}, "notes": ["The slab was started in the crystal's magnetic order, and no other was tried at the face.", "The surface stress is rough: in our test on one face of a metal, it went from 0.8 to 1.9 N/m with the mesh and the thickness.", "The moments are sizes, for each element's outermost atoms, however deep those lie. Each is within a sphere whose radius is about 0.4 of its atom's shortest bond, so a change in that bond at the face changes the value by that alone.", "The cut breaks 21.9 Ba–O (2.97 to 2.99 Å) and 5.5 Cu–O (1.86 Å) bonds per nm², for the two new faces together.", "The slab is bare and stoichiometric. A learned potential (PET-OMat) chose its cut and starting positions, from which r²SCAN relaxed it, with its middle held. A reconstruction may have been missed, and no other thickness was tried.", "The values leave out spin–orbit coupling.", "The remaining notes are on the crystal's structure and ground state.", "r²SCAN binds monovalent Cu in oxides too weakly against divalent Cu and the metal, by about 0.1 eV for each Cu atom in our test against measurement. So it makes Cu₂O unstable against CuO and Cu, though the real one is stable.", "Without a U, r²SCAN can turn an insulating oxide or halide with moments into a metal.", "The magnetic orders were compared without spin–orbit coupling, which is strong on Ir, and can change which is lowest.", "r²SCAN can give a metal moments that are too large, or that the real one lacks, and can choose the wrong order."], "caution": "The crystal's structure or ground state is in some doubt; see the notes after the results.", "values": {"surface_energy_J_per_m2": 0.78, "work_function_eV": 2.94, "tensile_surface_stress_averaged_over_directions_N_per_m": 0.0, "outer_atoms_move_out_from_slab_middle_A": {"Ba": -0.25, "O": -0.11}, "moment_within_spheres_of_topmost_atoms_μB": {"Ir": 0.64}, "their_moment_within_spheres_in_the_crystal_μB": {"Ir": 0.75}}, "structure": {"cell": {"a": 5.878, "c": 15.642}, "sites": [["Ba", "6c", 0, 0, 0.2236], ["Cu", "6c", 0, 0, 0.4146], ["Ir", "3a", 0, 0, 0], ["O", "18h", 0.1507, 0.8493, 0.0788]], "relaxed_in": "r²SCAN", "starting_structure": "a calculated one from the Alexandria database", "slab": {"atoms": 66, "thickness_A": 12.8, "surface_cell": {"a": 6.22, "b": 11.75, "gamma": 90.2}}}, "ground_state": {"method": "r²SCAN", "program": "dft", "energy_above_hull_meV_per_atom": 68, "magnetic_order": "antiferromagnetic"}, "notes_on_the_results": {"notes": ["The remaining notes are on the crystal's structure and ground state.", "A non-collinear magnetic order, of which none was calculated, is likely to be lower.", "In its magnetic order, a distortion shifts atoms by up to 0.01 Å, which is averaged out in the structure that is given."]}, "run_times": {"this_property": ["The learned potential PET-OMat, first guess at the structure, which DFT may not use (22 atoms): 9 s on 4 vCPUs (AMD EPYC).", "The learned potential PET-OMat, screening and relaxations of candidate slabs, 4 runs: from 2.3 min (at most 96 atoms, 1 face) to 11 min (at most 96 atoms, 9 faces) on 16 vCPUs, summing to 27 min.", "r²SCAN relaxation in a fixed cell, 3 runs (spin-polarised, cell with vacuum): from 2.2 min (44 atoms, 28 k-points, 7 steps) to 7.3 min (66 atoms, 24 k-points, 6 steps) on 16 vCPUs (Intel Xeon), summing to 14 min.", "r²SCAN single point, 6 runs (spin-polarised): from 85 s (22 atoms, 780 k-points) to 5.5 min (22 atoms, 720 k-points) on 16 vCPUs, summing to 17 min.", "Together these used 16 vCPU-hours.", "These runs were for 3 cuts of its faces together."]}}